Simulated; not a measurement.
{"formula": "Sc4IrAl3", "space_group": "Pmmm", "property": "Bader charges", "method": {"name": "r²SCAN, with Bader's analysis of the density", "program": "our DFT code", "known_error": "In our tests on over 100 crystals, our DFT code's and VASP's mean charges of an element differed by 0.01 e in the median, and by about 0.3 e at most, in perchlorates, where our DFT code's match a calculation with all the electrons."}, "notes": ["Sites are numbered by element in the order of the structure's list, and are given only where an element's atoms differ by 0.05 e or more.", "A Bader charge is not an oxidation state: in a salt it's usually smaller, and in an alloy it also counts how the atoms share the space.", "Our own script averages the atoms' charges, and gives any maximum of the density on a bond between two like atoms of a non-metal or metalloid to those atoms.", "Electrons between the atoms, as in an electride, count as an atom's unless the density has a maximum there.", "The values leave out spin–orbit coupling."], "structure": {"cell": {"a": 3.5, "b": 4.622, "c": 9.118}, "sites": [["Sc", "1a", 0, 0, 0], ["Sc", "1c", 0, 0, 0.5], ["Sc", "2r", 0, 0.5, 0.2351], ["Ir", "1f", 0.5, 0.5, 0], ["Al", "1h", 0.5, 0.5, 0.5], ["Al", "2s", 0.5, 0, 0.2491]], "relaxed_in": "r²SCAN", "starting_structure": "a calculated one from the Alexandria database"}, "values": {"mean_charges_e": {"Sc": 1.4, "Ir": -2.48, "Al": -1.04}, "charges_of_unlike_sites_e": {"Sc1": 1.5, "Sc2": 1.28, "Sc3": 1.41, "Al1": -1.22, "Al2": -0.95}, "mean_basin_volumes_Å3": {"Sc": 11.6, "Ir": 29.8, "Al": 23.8}}, "ground_state": {"method": "r²SCAN", "program": "our DFT code", "energy_above_hull_meV_per_atom": 41, "magnetic_order": "none"}, "run_times": {"this_property": ["Our DFT code, r²SCAN single point with Bader charges (8 atoms, 576 k-points): 35 s on 4 vCPUs (Intel Xeon)."]}}